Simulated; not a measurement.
{"formula": "C8H12N2O3", "space_group": "P-1", "property": "refractive index and optical absorption", "method": {"name": "r²SCAN+rVV10 by independent particles, moved to HSE06's gap, without excitons, local fields, phonons or spin–orbit coupling", "program": "dft", "known_error": "In our tests on three crystals of molecules or rare-gas atoms the refractive index was 6 to 9% too high, partly because their relaxed cells are denser than the measured ones."}, "notes": ["Local fields, which are strong in a molecule or a molecular ion, would lower the index most along its bonds, and can halve the birefringence, though they hardly changed a carbonate's.", "The onsets rest on HSE06's gap, which is too narrow in such crystals, and leave out excitons, which lower a real edge and so take back much of that error, or reverse it. In our two tests, that gap lay 0.3 and 0.4 eV above the measured edge of absorption.", "Coordinates of k are in the reciprocal axes of the conventional cell.", "The remaining notes are on the crystal's structure and ground state.", "In a crystal of molecules, the gap in r²SCAN+rVV10 was typically 35 to 45% narrower than by G₀W₀ in our tests."], "structure": {"cell": {"a": 6.789, "b": 7.317, "c": 9.079, "alpha": 97.39, "beta": 93.5, "gamma": 109.06}, "sites": [["C", "2i", 0.1579, 0.2666, 0.0463], ["C", "2i", 0.1972, 0.4411, 0.1414], ["C", "2i", 0.1909, 0.2679, 0.8972], ["C", "2i", 0.2832, 0.8506, 0.3081], ["C", "2i", 0.2723, 0.6164, 0.0858], ["C", "2i", 0.2616, 0.4431, 0.8421], ["C", "2i", 0.3242, 0.0633, 0.3576], ["C", "2i", 0.2928, 0.4536, 0.6827], ["H", "2i", 0.101, 0.1304, 0.0903], ["H", "2i", 0.1633, 0.8192, 0.5703], ["H", "2i", 0.1705, 0.4447, 0.2574], ["H", "2i", 0.1633, 0.1344, 0.8193], ["H", "2i", 0.1726, 0.087, 0.3552], ["H", "2i", 0.2142, 0.8311, 0.7416], ["H", "2i", 0.1992, 0.5312, 0.6336], ["H", "2i", 0.2449, 0.3053, 0.6214], ["H", "2i", 0.3965, 0.1038, 0.4728], ["H", "2i", 0.3797, 0.91, 0.1017], ["H", "2i", 0.4226, 0.1539, 0.2861], ["H", "2i", 0.4567, 0.5304, 0.6697], ["O", "2i", 0.1352, 0.8735, 0.6675], ["O", "2i", 0.2151, 0.7263, 0.3885], ["O", "2i", 0.3705, 0.7833, 0.8888], ["N", "2i", 0.3029, 0.615, 0.9373], ["N", "2i", 0.3213, 0.8022, 0.1642]], "relaxed_in": "r²SCAN+rVV10", "starting_structure": "a measured one from the Crystallography Open Database"}, "values": {"refractive_index_at_long_wavelengths": 1.75, "electronic_permittivity": 3.06, "refractive_index_at_589_nm": 1.8, "refractive_index_at_589_nm_by_polarisation": {"at 15° from a": 1.51, "at 45° from c": 1.92, "at 42° from b": 1.94}, "birefringence_at_long_wavelengths": 0.374, "birefringence_at_589_nm": 0.431, "abbe_number": 19, "onset_of_direct_absorption_at_1_per_μm_eV": 4.23, "onset_above_band_gap_eV": 0.12, "onset_of_direct_absorption_at_10_per_μm_eV": 4.24, "direct_absorption_at_589_nm_per_μm": 0, "efficiency_of_an_ideal_solar_cell_0.5_μm_thick_by_direct_absorption_percent": 0.0}, "ground_state": {"method": "r²SCAN+rVV10", "program": "dft", "energy_above_hull_meV_per_atom": 200, "magnetic_order": "none"}, "notes_on_the_results": {"notes": ["Every transition is moved up by 0.85 eV, which makes the least direct gap 4.23 eV, as in HSE06. The band gap in HSE06 is 4.11 eV, and without phonons nothing is absorbed between the two.", "The transition across r²SCAN+rVV10's least direct gap, at a point near k = (0.2, 0.38, 0.07), is weak: its Kane energy 2|p|²/m is 0.39 eV, as a mean over polarisations. The first transition at that point whose mean Kane energy is 1 eV or more lies 0.48 eV higher. But absorption is strong just above that gap, so the transition across the least direct gap doesn't describe the edge.", "Some polarisation reaches 1 per μm at 4.23 eV, and at 4.58 eV all of them do, a spread of 0.35 eV. The first polarisation lies at 27° from c and the last at 43° from a, 78° apart.", "Up to 11 eV, the mean ε₂, smoothed by 0.1 eV, has 5 peaks, of which the lowest in energy and the most prominent are 2.8 at 4.4 eV, 6.1 at 5.1 eV, 1.8 at 7.3 eV and 1.3 at 8.8 eV.", "The remaining notes are on the crystal's structure and ground state.", "Its volume ends 9% smaller and its cell's b ends 7% shorter than in the measured structure from which it began. The calculation leaves out thermal and zero-point expansion."]}, "run_times": {"this_property": ["HSE06 single point with band energies (50 atoms, 18 k-points, bands at 7 k-points): 23 s on 16 vCPUs (AMD EPYC).", "r²SCAN+rVV10 single point with independent-particle optics (50 atoms, 48 k-points, 182 bands, k·p interpolation between the k-points): 72 s on 16 vCPUs (AMD EPYC).", "r²SCAN+rVV10 single point with independent-particle optics (50 atoms, 48 k-points, 1 k-point for the optics, 67 empty bands): 28 s on 16 vCPUs (AMD EPYC).", "Together these used 33 vCPU-minutes."]}}